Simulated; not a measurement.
{"molecule": "SeO2F2", "what": "The cross section and rate for the ionisation of difluorodioxoselenium by electrons, with its polarisability, in the gas", "formula": "F2O2Se", "about": "Each species is calculated as one molecule in vacuum, in its lowest form found. Molecules are chosen to fill series, and some have never been made.", "series": ["The ions of MO2F2, in the gas", "The ions of SeO2X2, in the gas", "The ions of SeOₙF2, in the gas", "The ions of SeO2Fₙ, in the gas"], "method": {"structure": "The lowest form found of the neutral, a singlet, from starts that the learned potential OrbMol-v2 proposed. It was relaxed in ωB97X-D3(BJ), in PySCF.", "cross_section": "The binary-encounter-Bethe (BEB) model of Kim and Rudd (Phys. Rev. A 50, 3954), a formula with no fitted constant, on the binding and kinetic energies of Hartree–Fock orbitals from PySCF 2.15.1. Those are in def2-TZVP. The level with the largest share (99%) of the orbital that ωB97X-D3(BJ)'s ion lacks is moved to ωB97M-V's vertical ionisation energy, as is any that lies above that, and the others keep Hartree–Fock's energies, which are often too deep. The rates depend strongly on those levels, so they're rougher than the peak. It's the total over all the ions that a collision gives, but leaves out excitation followed by autoionisation. Orbitals of like energies are listed together. Atoms beyond Ne have that basis uncontracted, and SBKJC core potentials, after Huo and Kim (Chem. Phys. Lett. 319, 576). Ionisation from those cores is left out.", "on_G₀W₀'s_levels": "The same sum, on ωB97X-D3(BJ)'s orbitals in that basis, with their binding energies from PySCF's G₀W₀ (density-fitted, by analytic continuation), and with no level moved. Each estimates a band of the photoelectron spectrum, without spin–orbit coupling, though beyond about 20 eV a real band often breaks up into satellites. Levels that DFT puts deeper than 40 eV only keep DFT's energies, and are marked so. A level's make-up is Löwdin's, in the free atoms' orbitals.", "dipole_and_polarisability": "ωB97M-V without its VV10 term, in PySCF, with all electrons in x2c-TZVPPall and diffuse functions. The polarisability is the electronic part alone, from the dipole in small static fields."}, "checks_against_measurements": ["On 13 measured peak cross sections of main-group molecules (etchants, CO2 and halides of Si, Ga, Ge and Sn), BEB on Hartree–Fock's levels is off by a mean of 1.54 Å² (20.6%), and it misses the limits that were set beforehand (20% in values, 50% in their differences, and 85% of those with the right sign). Its mean signed error is -9.8%, and its largest is 3.71 Å². Its differences between related molecules are 38% off, and 10 of the 11 that are clearly not zero have the right sign. On those 13, BEB on G₀W₀'s levels is off by 22.7%, and misses the limits too. On 7 more (alcohols, oxides of nitrogen and C2H2), which are too few to judge, the two are off by 12.5% and 20.6%, or 16.1% and 19.5% with a rough value for SiMe4.", "The rates, and the cross sections away from the peak, aren't checked.", "On 240 measured photoelectron bands up to 20 eV, of 50 small closed-shell molecules with no metal (matched in order), G₀W₀ is off by a mean of 0.24 eV (1.6%) and at most 1.0 eV, which passes the limit of 3% that was set beforehand. On 58 measured first bands of closed shells, many with heavy atoms, G₀W₀ is off by a mean of 0.15 eV (1.3%) and at most 0.5 eV, which passes the limit of 3% that was set beforehand. Radicals' aren't checked.", "On 16 measured polarisabilities (of hydrides, halides, three metallocenes and OsO4), ωB97M-V is off by a mean of 0.31 Å³ (3.6%), which passes the limit of 6% that was set beforehand, as do its trends. It had no case like this one, so this counts as unchecked."], "vertical_ionisation_energy_eV": {"ωB97M-V": 13.21, "PBE0-D3(BJ)": 12.99, "r²SCAN-D4": 12.77, "B2GP-PLYP-D3(BJ)": 13.36, "CCSD(T)": 13.25}, "Hartree–Fock_orbitals_[binding_eV,kinetic_eV,electrons]": [[15.0, 63.6, 2, "moved to the ionisation energy"], [15.2, 61.7, 2], [16.1, 62.1, 4], [17.5, 65.3, 2], [19.6, 89.5, 2], [19.7, 68.3, 2], [20.4, 84.9, 2], [21.5, 73.4, 4], [22.5, 67.6, 2], [26.5, 64.6, 2], [37.7, 72.4, 2], [39.5, 63.9, 2], [45.5, 105.0, 2], [46.7, 91.9, 2], [561.7, 794.7, 4], [718.3, 1013.5, 4]], "BEB_cross_section_Å²": {"15 eV": 0.0794, "20 eV": 0.743, "30 eV": 2.74, "50 eV": 5.11, "70 eV": 6.16, "100 eV": 6.64, "200 eV": 6.08, "500 eV": 3.99, "1000 eV": 2.53}, "its_peak": {"eV": 112, "Å²": 6.67}, "BEB_rate_coefficient_for_Maxwellian_electrons_m³_per_s": {"kT = 2 eV": {"value": 1.7e-17, "with_the_methods'_highest_and_lowest_ionisation_energies": [1.6e-17, 2e-17]}, "kT = 3 eV": {"value": 2.7e-16, "with_the_methods'_highest_and_lowest_ionisation_energies": [2.7e-16, 3e-16]}, "kT = 5 eV": {"value": 3.1e-15, "with_the_methods'_highest_and_lowest_ionisation_energies": [3.1e-15, 3.3e-15]}, "kT = 10 eV": {"value": 2.6e-14, "with_the_methods'_highest_and_lowest_ionisation_energies": [2.6e-14, 2.7e-14]}}, "on_G₀W₀'s_levels": {"G₀W₀_levels_[binding_eV,kinetic_eV,electrons,make-up]": [[13.5, 65.3, 4, "95% O 2p"], [14.5, 64.5, 4, "75% O 2p"], [16.0, 72.7, 2, "57% O 2p, 32% F 2p"], [17.0, 89.6, 2, "97% F 2p"], [17.6, 81.2, 4, "86% F 2p"], [18.7, 69.7, 2, "61% F 2p"], [19.1, 64.6, 2, "45% F 2p, 25% O 2p"], [20.2, 67.4, 2, "66% F 2p, 20% Se 4p"], [23.6, 68.8, 2, "36% F 2p, 22% O 2s"], [32.1, 72.8, 2, "71% O 2s, 24% Se 4p"], [33.9, 65.8, 2, "53% O 2s"], [39.0, 105.4, 2, "90% F 2s"], [40.2, 85.7, 2, "72% F 2s"], [524.9, 793.9, 4, "100% O 1s", "DFT's"], [676.1, 1012.9, 4, "100% F 1s", "DFT's"]], "BEB_cross_section_Å²": {"15 eV": 0.162, "20 eV": 1.23, "30 eV": 3.66, "50 eV": 6.33, "70 eV": 7.42, "100 eV": 7.86, "200 eV": 7.06, "500 eV": 4.57, "1000 eV": 2.89}, "its_peak": {"eV": 106, "Å²": 7.87}, "BEB_rate_coefficient_for_Maxwellian_electrons_m³_per_s": {"kT = 2 eV": 3e-17, "kT = 3 eV": 4.4e-16, "kT = 5 eV": 4.6e-15, "kT = 10 eV": 3.5e-14}, "agreement": "Its first level, at 13.36 eV, is 1% above ωB97M-V's vertical ionisation energy. Its peak is 18% above that on Hartree–Fock's levels, and its rate at kT = 3 eV is 60% above theirs."}, "in_ωB97M-V": {"dipole_moment_D": 0.71, "mean_polarisability_Å³": 5.29}, "atoms_in_ωB97X-D3(BJ)_Å": "Se 0.000 0.000 0.000; O 1.006 -1.024 -0.637; O 0.246 1.537 0.215; F -0.549 -0.649 1.462; F -1.490 -0.184 -0.778", "run_times": ["ωB97X-D3(BJ) relaxations of a neutral species, with its vibrations, and its single points in four functionals and with spin–orbit coupling, and its ions at that structure, its Hartree–Fock orbitals and its dipole in small fields, in PySCF (5 atoms): 281 s on 4 vCPUs (Intel Xeon).", "ωB97X-D3(BJ) single points of a neutral and its cation, with the neutral's Hartree–Fock orbitals and G0W0 levels, in PySCF (5 atoms): 48 s on 4 vCPUs (AMD EPYC)."]}